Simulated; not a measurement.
{"formula": "Rh5SnB2", "space_group": "Immm", "property": "optical response and colour of a metal", "method": {"name": "r²SCAN", "program": "dft", "known_error": "In our tests on 21 metals, its reflectance near 633 nm missed the measured one by 4 percentage points in the median, but by 19 to 28 in copper, TiN and AuAl₂, and in an earlier test by 38 in VN."}, "notes": ["The spectrum is that of independent particles, without local fields or spin–orbit coupling. The free electrons' damping isn't calculated, but taken as 0.1 eV. The transitions between bands are smeared by 0.1 eV, and their lifetimes, which would smooth peaks and dips, are left out.", "A reflectance is a flat surface's at normal incidence, and the colour is that of its mirror reflection in daylight. They and ε are means over polarisations. The film is free-standing and has that mean ε, and the sunlight is AM1.5G. The sphere is far smaller than the wavelength, and a value for a range is a mean over photon energy.", "The lowest plasmon is taken as the first energy at which ε₁ rises through zero with an ε₂ under 2, or under 5 if that zero is sharp. The strongest peak of energy loss can lie far higher. Over 8 eV ε₁ often grazes zero, so the plasmon can be many eV wide, and another zero could have counted. Its energy hasn't been tested against measurement."], "structure": {"cell": {"a": 3.205, "b": 5.527, "c": 11.726}, "sites": [["Rh", "2a", 0, 0, 0], ["Rh", "8l", 0, 0.2582, 0.3434], ["Sn", "2d", 0.5, 0, 0.5], ["B", "4i", 0, 0, 0.1992]], "relaxed_in": "r²SCAN", "starting_structure": "a calculated one from the Alexandria database"}, "values": {"unscreened_plasma_energy_of_free_electrons_eV": 3.84, "least_unscreened_plasma_energy_over_polarisations_eV": 3.66, "polarisation_of_plasmon_and_onset": "none, as they are those of the mean ε", "lowest_plasmon_eV": 21.49, "interband_onset_eV": null, "reflectance_percent": {"450 nm": 50, "550 nm": 56, "633 nm": 57, "650 nm": 58}, "permittivity_at_633_nm": {"ε1": -2.6, "ε2": 21}, "interband_ε2": {"0.5 eV": 88, "0.75 eV": 58, "1 eV": 40, "1.25 eV": 37, "1.5 eV": 31, "2 eV": 21, "3 eV": 15, "5 eV": 10}, "plasmonic_quality_−ε1/ε2_at_633_nm": 0.12, "colour_CIELAB": {"L*": 79, "a*": 1, "b*": 5, "C*": 5}, "sunlight_absorbed_by_an_opaque_piece_percent": 39, "daylight_through_a_10_nm_film_percent": 23, "width_of_hyperbolic_range_eV": 0.0, "absorption_of_a_small_sphere_in_water_um2_per_um3": {"400 to 700 nm": 15, "700 to 1350 nm": 4.3}, "mean_interband_ε2_from_800_to_2500_nm": 48}, "ground_state": {"method": "r²SCAN", "program": "dft", "energy_above_hull_meV_per_atom": 53, "magnetic_order": "none"}, "notes_on_the_results": {"notes": ["The free electrons' plasma energy is 3.84 eV (4.0 along a, 3.9 along b and 3.7 along c). The mean ε₁ first rises through zero at 4.09 eV, but with an ε₂ of 9.2 that is too damped to count as a plasmon. The lowest zero that is sharp, or has little loss, is the plasmon at 21.49 eV.", "The mean ε₂ of the transitions between bands is already over 1 at 0.3 eV, the lowest energy that is looked at, so no onset is given. A clear window, in which it stays under 1 just above the plasmon, is looked for only where the plasmon lies under 5 eV.", "At 633 nm, depending on the polarisation, it reflects 56% along a, 59% along b and 56% along c, a contrast of 3 points.", "The absorption of a small sphere of it in water has no strong, clear peak between 0.5 and 5 eV, but rises to 45 μm² per μm³ by 5 eV. The sphere's plasmon needs ε₁ near −3.5 and a small ε₂.", "From 2.52 eV to 3.50 eV, ε₁ is negative for one polarisation and positive for another, and that is the widest of several such stretches. But to count as hyperbolic it has to be larger in size than ε₂ in both, and no such range is 0.05 eV wide. Within that stretch it comes nearest at 3.20 eV, where ε is 3.0 + 12i along a, −3.1 + 12i along b and −3.1 + 16i along c."]}, "run_times": {"this_property": ["r²SCAN single point with independent-particle optics (8 atoms, 648 k-points, 324-point k-mesh for the optics, 114 bands, k·p interpolation between the k-points): 63 s on 4 vCPUs (AMD EPYC)."]}}